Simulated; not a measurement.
{"formula": "Sr(NH2)2", "space_group": "I4_1/amd", "property": "relaxed structure and formation energy", "method": {"name": "r²SCAN", "program": "dft", "known_error": "On compounds other than oxides and halides in our tests, it missed measured formation enthalpies by 0.06 eV per atom and volumes by 1.6% on average. Its competing phases and elements may have used any of our builds. Put on one zero, their energies agreed within 0.13 meV per atom in nine of ten, but about one magnetic run in fifty ended in another state."}, "notes": ["A learned potential took the relaxation's first steps, and DFT finished it. No distortion of lower symmetry was looked for, except any that an order of spins or orbitals brings, so the crystal may be unstable against one.", "The hull is built from a list of measured and predicted phases of these elements, in the same method. Most of those were relaxed by a learned potential and then loosely by DFT, which in a few left the potential's cell as it was.", "The formation energy leaves out zero-point energy, which matters with so much hydrogen, and in our tests those of compounds rich in N–H bonds lay 0.06 to 0.19 eV per atom below their measured enthalpies.", "The formation energy is relative to fcc Sr (ferromagnetic in r²SCAN, unlike the real metal; the moments lower that metal by about 8 meV per Sr atom), N₂ molecules and H₂ molecules.", "The gap in r²SCAN is typically 20 to 30% too narrow, by our tests."], "structure": {"origin_choice": 2, "cell": {"a": 5.454, "c": 11.074}, "sites": [["Sr", "4a", 0, 0.75, 0.125], ["N", "8e", 0, 0.25, 0.1113], ["H", "16h", 0, 0.1028, 0.5815]], "relaxed_in": "r²SCAN", "before_relaxation": {"source": "a measured one, of the deuterated compound, from the Crystallography Open Database", "space_group": "I4_1/amd", "origin_choice": 2, "cell": {"a": 5.451, "c": 10.91}, "sites": [["Sr", "4a", 0, 0.75, 0.125], ["N", "8e", 0, 0.25, 0.115], ["H", "16h", 0, 0.09, 0.575]]}}, "values": {"formation_energy_eV_per_atom": -0.644, "energy_above_hull_meV_per_atom": 0, "cohesive_energy_eV_per_atom": 3.6, "band_gap_eV": 2.79, "gap_is_direct": false, "least_direct_gap_eV": 2.92, "density_g_per_cm3": 2.41, "volume_Å3_per_atom": 11.77, "magnetic_order": "none", "dimensions_of_bonding": 3, "is_polar": false, "nearest_neighbours_Å": {"N–H": 1.02, "Sr–N": 2.62}, "neighbours": {"Sr": "6 N (2 at 2.62 and 4 at 2.73 Å) [SrN₆ octahedron, angles 87 to 93°]", "N": "2 H at 1.02 Å (103° apart) and 3 Sr (1 at 2.62 and 2 at 2.73 Å)", "H": "1 N at 1.02 Å, facing 1 N at 3.11 Å (N–H···N 167°, beyond van der Waals contact)"}, "shortest_distances_of_other_pairs_Å": {"Sr–Sr": 3.89}, "lowest_mixture_of_other_formulas": [{"formula": "NH3", "space_group": "P2_13", "share_of_atoms": 0.571, "formation_energy_eV_per_atom": -0.34, "structure_is_from": "the Materials Project"}, {"formula": "SrNH", "space_group": "Pnma", "share_of_atoms": 0.429, "formation_energy_eV_per_atom": -0.82, "structure_is_from": "the Materials Project"}], "energy_above_that_mixture_meV_per_atom": -99}, "measured": ["Measured at an unlisted temperature: a = 5.451 Å and c = 10.910 Å (Atomkernenergie 33, 38, 1979; COD 1535849). That crystal had deuterium in place of hydrogen. The relaxed volume is 1.6% larger. In the measured cell, the relaxed fractional coordinates put every atom within 0.10 Å of its measured place.", "Measured: density 2.45 g/cm³ (anatase type, pycnometry).", "Measured: formation enthalpy -83.2 kcal/mol (298 K).", "Measured: formation enthalpy -83.2 kcal/mol, or -0.515 eV/atom (298 K).", "Measured: volume 11.58 Å³/atom (diffraction)."], "notes_on_the_results": {"notes": ["Through its 6 N, Sr shares edges with 4 Sr, and corners with 4 Sr (Sr–N–Sr 174°).", "Another structure of this formula, one from the Materials Project in space group P2_1/c, lies 1 meV per atom below the crystal, which counts as a tie, and its volume is about 2% smaller.", "The relaxed crystal is itself among the listed phases, one from the Materials Project, and the Materials Project or the COD lists a sample in its space group.", "No moments survive from a start with parallel spins.", "The band gap is indirect, from the zone-boundary point k = (0, 0, 1) to Γ. The least direct gap lies at Γ. Here k is in the reciprocal axes of the conventional cell."]}, "run_times": {"relaxation_and_ground_state": ["r²SCAN single point, 2 runs (14 atoms): 7 s (245 k-points) and 8 s (75 k-points, spin-polarised) on 4 vCPUs (AMD EPYC).", "r²SCAN relaxation (14 atoms, 75 k-points, 8 steps): 10 s on 4 vCPUs (AMD EPYC).", "r²SCAN single point with band energies, 2 runs (14 atoms, 75 k-points): 6 s (bands at 11 k-points) and 8 s (bands at 62 k-points) on 4 vCPUs (AMD EPYC).", "Together these used 2.6 vCPU-minutes."]}}